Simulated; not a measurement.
{"formula": "Rb3As2Cl9", "space_group": "P-3m1", "property": "effective masses", "method": {"name": "r²SCAN+rVV10 without spin–orbit coupling or phonons, as the bare bands' conductivity masses, averaged over each edge's carriers at 300 K", "program": "The DFT code and BoltzTraP2 26.3.1", "known_error": "In our tests against HSE06 with spin–orbit coupling, r²SCAN's mean masses were 8% off for the electrons of 12 semiconductors and 13% off for the holes of nine, which were mostly too light."}, "notes": ["A carrier's mass is the harmonic mean over directions.", "The distance to the next band is the least at one k-point, among the states within 0.1 eV of the edge.", "The remaining notes are on the crystal's structure and ground state.", "The gap of a halide in r²SCAN+rVV10 is typically 25 to 35% too narrow, by our tests."], "structure": {"cell": {"a": 7.143, "c": 8.752}, "sites": [["Rb", "1a", 0, 0, 0], ["Rb", "2d", "1/3", "2/3", 0.3229], ["As", "2d", "1/3", "2/3", 0.8086], ["Cl", "3e", 0.5, 0, 0], ["Cl", "6i", 0.1742, 0.8258, 0.6645]], "relaxed_in": "r²SCAN+rVV10", "starting_structure": "a calculated one, made by putting other elements into a structure from the Materials Project or the Crystallography Open Database and relaxing it with the learned potential PET-OMat"}, "values": {"electron_mass_mₑ": 0.54, "electron_masses_by_direction_mₑ": {"in the ab plane": 0.55, "along c": 0.51}, "electron_density_of_states_mass_mₑ": 1.4, "effective_density_of_conduction_states_at_300_K_per_cm3": 4e+19, "conduction_bottom_at": "Γ", "distance_to_the_next_conduction_band_eV": 0.2, "hole_mass_mₑ": 1.0, "hole_masses_by_direction_mₑ": {"in the ab plane": 2.1, "along c": 0.51}, "hole_density_of_states_mass_mₑ": 1.5, "effective_density_of_valence_states_at_300_K_per_cm3": 4.6e+19, "valence_top_at": "Γ", "distance_to_the_next_valence_band_eV": 1.31}, "ground_state": {"method": "r²SCAN+rVV10", "program": "dft", "energy_above_hull_meV_per_atom": 0, "magnetic_order": "none"}, "run_times": {"this_property": ["r²SCAN+rVV10 single point with band energies, 6 runs (14 atoms, 36 k-points): from 7 s (bands at 24 k-points) to 20 s (bands at 320 k-points) on 16 vCPUs, summing to 82 s.", "BoltzTraP2, band interpolation and Boltzmann transport (14 atoms, 4 bands, 415 irreducible k-points): 6 s on 4 vCPUs (Intel Xeon).", "Together these used 22 vCPU-minutes."]}}